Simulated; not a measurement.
{"formula": "Ca3Ag2F8", "space_group": "P2/m", "property": "lattice thermal conductivity", "of": {"temperature_K": 300}, "method": {"name": "harmonic phonons by finite displacements in r²SCAN", "program": "Our DFT code for the forces and phonopy 4.13 for the interpolation, with our own scripts for the force constants and sums", "known_error": "In our tests of r²SCAN, 11 of 136 crystals with a measured structure had an imaginary mode, and in 7 crystals whose lowest mode was at 20i to 73i cm⁻¹, VASP's lay within 9 cm⁻¹ of it."}, "notes": ["Wavevectors q are in the reciprocal axes of the conventional cell.", "The remaining notes are on the crystal's structure and ground state.", "r²SCAN puts Cu's and Ag's filled d levels too high, so such a compound's gap is typically 1 to 2 eV too narrow, and can close."], "caution": "The crystal's structure or ground state is in some doubt; see the notes after the results.", "values": {"conductivity_W_per_m_K": null}, "structure": {"cell": {"a": 6.743, "b": 3.617, "c": 11.989, "beta": 126.42}, "sites": [["Ag", "2m", 0.2427, 0, 0.6221], ["Ca", "1a", 0, 0, 0], ["Ca", "2n", 0.2108, 0.5, 0.3151], ["F", "2m", 0.0171, 0, 0.3229], ["F", "2m", 0.313, 0, 0.2316], ["F", "2n", 0.0833, 0.5, 0.9201], ["F", "2n", 0.3637, 0.5, 0.5464]], "relaxed_in": "r²SCAN", "starting_structure": "a calculated one from the Alexandria database"}, "ground_state": {"method": "r²SCAN", "program": "our DFT code", "energy_above_hull_meV_per_atom": 106, "magnetic_order": "none"}, "notes_on_the_results": {"notes": ["No conductivity was calculated, since the Boltzmann equation needs every phonon to be real.", "There are imaginary modes at 3 of the 8 wavevectors that were calculated. The lowest calculated mode is 18i cm⁻¹ at q = (1/2, 1/2, 0). It has 75% of its kinetic energy on Ag, 14% on F and 11% on Ca. So the crystal would probably distort at 0 K, unless zero-point motion prevents it. Heat can make such a structure stable, which harmonic phonons can't show.", "The remaining notes are on the crystal's structure and ground state.", "The crystal's relaxation moved far from the starting structure."]}, "run_times": {"this_property": ["Our DFT code, r²SCAN single point, 29 runs (13 atoms, 64 k-points): 28 to 42 s each on 4 vCPUs (Intel Xeon), summing to 18 min.", "Our DFT code, r²SCAN single point, 86 runs (26 atoms, 32 k-points): 8 to 31 s each on 16 vCPUs, summing to 20 min.", "Our DFT code, r²SCAN DFPT permittivity and Born charges with their ground state (13 atoms, 60 k-points, further k-points of its own for the field's response): 17 s on 16 vCPUs (AMD EPYC).", "phonopy, phonon spectrum and thermal properties from given force constants (13 atoms): 4 s on 4 vCPUs (AMD EPYC).", "phonopy, phonon density of states from given force constants (13 atoms): 2 s on 4 vCPUs (AMD EPYC).", "Together these used 6.7 vCPU-hours."]}}